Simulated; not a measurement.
{"formula": "CmVO3", "space_group": "Pnma", "property": "magnetic ordering temperature, exchange couplings and magnons", "method": {"name": "r²SCAN linear response, with a classical Monte Carlo", "program": "The DFT code and UppASD 6.0.2", "known_error": "On insulators it came within a fifth of the measured ordering temperature for 10 of 16 in our first test, but within a quarter for only 3 of 11 in a second, where it gave 0.5 to 5 times the measured one."}, "notes": ["The spins are turned slightly, with all the electrons free to relax, and the energy is mapped on E = −Σ J e·e over pairs of unit vectors, so a positive J favours parallel spins.", "The response is on a k-mesh of 108 points, with 212 empty bands and a smearing of 0.05 eV.", "The response leaves out the U with which the crystal was relaxed.", "The Curie–Weiss temperature is much rougher than an ordering temperature, and can have the wrong sign where couplings compete.", "The remaining notes are on the crystal's structure and ground state.", "Rough estimates, from structures that learned potentials relaxed, put some other structures of this formula higher, and DFT didn't calculate them.", "Nearly all the compounds of Cm from which the hull is built are copies of like elements' compounds, so a missing competing phase is likelier than usual.", "In our tests on oxides, the gap in r²SCAN with a U missed measured ones by 0.5 eV on average, and was about as often too wide as too narrow.", "r²SCAN+U can choose the wrong magnetic order, or give one to a crystal that really has none."], "caution": "Some of these results are doubtful; see the notes after them.", "structure": {"cell": {"a": 5.714, "b": 7.664, "c": 5.402}, "sites": [["Cm", "4c", 0.0624, 0.25, 0.4841], ["V", "4a", 0, 0, 0], ["O", "4c", 0.4698, 0.25, 0.5963], ["O", "8d", 0.196, 0.5494, 0.7043]], "relaxed_in": "r²SCAN+U (U = 1 eV on V)", "starting_structure": "a guess, made by putting other elements into another crystal's structure, with its cell estimated from like compounds, by learned potentials and a fit to DFT's volumes"}, "values": {"curie_temperature_K": null}, "ground_state": {"method": "r²SCAN+U", "program": "dft", "energy_above_hull_meV_per_atom": 0, "magnetic_order": "ferrimagnetic"}, "notes_on_the_results": {"notes": ["Because of the f moments of Cm, none of the figures below is given as a value.", "In this calculation it is an insulator, with a gap of 0.21 eV. That is judged on a k-mesh, between whose points so narrow a gap may close. Its spins are Cm 6.93 and V 1.93 μB, with what they induce around them. Spin–orbit coupling is left out, and the functional describes the f moments of Cm badly, so what follows may be far from the truth.", "The chief couplings in meV, each with the first atom's number of such neighbours and how their spins lie: Cm–V −9.8 (2 at 3.15 Å, opposed), −9.6 (2 at 3.26 Å, opposed), −2.6 (2 at 3.40 Å, opposed), −1.8 (2 at 3.74 Å, opposed); Cm–Cm −2.4 (2 at 3.82 Å, parallel); V–V −3.3 (2 at 3.83 Å, parallel), +3.8 (4 at 3.93 Å, parallel). They are chosen by strength, number and nearness, and the strongest left out is Cm–Cm −2.5 (2 at 3.90 Å, parallel).", "All of one atom's couplings add up to: Cm +38.2, V +59.3 meV. In such a sum each counts as positive where it favours this order. The model fades them out between 7 and 14 Å, and each sum is of the faded ones, though the chief couplings are given whole. In the model, parallel spins lie 48 meV per spin above this order, with the structure held.", "In the model this order is stable against every small turn, so no spiral, canting or other order lies lower.", "In a classical Monte Carlo (UppASD) it orders at 136 K, against 193 K in mean field. The Curie–Weiss temperature is −128 K for these classical spins. In a ferrimagnet the Curie–Weiss temperature describes only the susceptibility far above the transition, and says little about the transition itself.", "Magnons, by UppASD's linear spin-wave theory without anisotropy: their band is 85 meV wide, and the stiffness D of ħω = Dq² is 69 meV Å², the geometric mean of three principal values that run from 50 to 83. That is an exchange stiffness A of 2.3 pJ/m.", "With the same couplings, quantum spins that all had one S would have mean-field and Curie–Weiss temperatures (S + 1)/S times as large as these classical ones. But the model's moments differ in size, and if the real spins do too, no such factor holds."]}, "run_times": {"this_property": ["r²SCAN single point (20 atoms, 72 k-points, spin-polarised, light settings): 60 s on 4 vCPUs (Intel Xeon).", "r²SCAN single point with exchange couplings (20 atoms, 108 k-points, spin-polarised): 6.6 min on 16 vCPUs (AMD EPYC).", "UppASD, classical Heisenberg Monte Carlo temperature scan with the model's ground state and spin waves (8 spins and 1,528 couplings per cell, supercells of some thousands of spins): 27 s on 16 vCPUs (AMD EPYC).", "Together these used 2.0 vCPU-hours."]}}